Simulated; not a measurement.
{"formula": "La2CuSiN", "space_group": "P2_1/m", "property": "plasma frequency and Fermi velocity", "method": {"name": "r²SCAN", "program": "The DFT code and BoltzTraP2 26.3.1", "known_error": "In our tests on 28 metals, its plasma frequencies missed the measured ones by 13% in the median and were mostly too high, most of all in the magnets Fe and FeSn, at 1.7 and 2.6 times the measured."}, "notes": ["BoltzTraP2 interpolated the bands from 736 irreducible k-points. The sums over the Fermi surface are at 300 K, without spin–orbit coupling. The plasma frequency is Drude's, unscreened. All electrons are taken to have one mean free path λ, which isn't calculated. Correlations that make electrons heavier are left out."], "values": {"plasma_frequency_eV": 2.21, "rms_fermi_velocity_1e5_m_per_s": 3.3, "resistivity_times_mean_free_path_1e-16_ohm_m2": 36.0, "lowest_plasma_frequency_eV": 1.33, "highest_plasma_frequency_eV": 3.17, "resistivity_times_mean_free_path_along_best_axis_1e-16_ohm_m2": 19.4, "resistivity_times_mean_free_path_along_worst_axis_1e-16_ohm_m2": 82.1}, "structure": {"cell": {"a": 6.679, "b": 3.973, "c": 8.342, "beta": 107.62}, "sites": [["La", "2e", 0.2015, 0.25, 0.3873], ["La", "2e", 0.2152, 0.25, 0.962], ["Cu", "2e", 0.536, 0.25, 0.7515], ["Si", "2e", 0.669, 0.25, 0.302], ["N", "2e", 0.8449, 0.25, 0.835]], "relaxed_in": "r²SCAN", "starting_structure": "a calculated one from the Alexandria database"}, "ground_state": {"method": "r²SCAN", "program": "dft", "energy_above_hull_meV_per_atom": 92, "magnetic_order": "none"}, "notes_on_the_results": {"notes": ["The plasma frequency is 3.17 eV along b, 1.67 along [101] and 1.33 at 12° from [10−1], with a root mean square of 2.21. On their own k-mesh, these sums have 0.36 states per eV and atom at the Fermi level.", "The resistivity times λ is 19.4 × 10⁻¹⁶ Ω m² along b, 50.7 at 2° from [101] and 82.1 at 16° from [10−1], with a harmonic mean of 36.0."]}, "run_times": {"this_property": ["r²SCAN single point with band energies, 5 runs (10 atoms, 200 k-points): from 9 s (bands at 104 k-points) to 25 s (bands at 736 k-points) on 16 vCPUs, summing to 79 s.", "BoltzTraP2, band interpolation and Boltzmann transport, 3 runs (10 atoms, 4 bands): from 3 s (275 irreducible k-points) to 6 s (736 irreducible k-points) on 4 vCPUs (Intel Xeon), summing to 14 s.", "Together these used 22 vCPU-minutes."]}}